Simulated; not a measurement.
{"material": "amorphous Si₇₉Ti₁₃Al₈ oxide", "family": "silicate glasses and oxynitrides", "design": {"base": "Si", "second": "Al", "second_percent": 8, "third": "Ti", "third_percent": 13, "fourth": null, "fourth_percent": 0, "nitrogen": 0}, "nominal_atomic_percent": {"Al": 2.7, "O": 66.22, "Si": 26.69, "Ti": 4.39}, "method": "One cell of this glass, which learned potentials quenched from the melt and DFT then relaxed. One cell's values scatter about the glass's. Springs kept the hot anions from pairing. So fast a quench leaves more disorder than a real glass has, and the composition may really crystallise or unmix. VASP then calculated the cells in r²SCAN+rVV10 at one k-point, without spin. A learned potential proposes how the ions follow a strain or a field, and directions in which it slides are pinned. That can leave one cell's modulus a fifth too high. The moduli are Voigt's averages, an upper bound. Neighbours are counted within 1.32 times the cation's usual distance to its three nearest anions, and their means are over the cations. The mean bond length averages each kind of bond's median. The formation energy is from the elements' crystals and molecules, with no correction. The electrons' responses are plain r²SCAN's. The spectrum is of independent electrons on a finer mesh, with the empty bands raised by HSE06's shift. Tauc's line is fitted where α is 30,000 to 100,000 per cm, and no gap is given where it ends well below the cells' lowest transitions. The index is at 633 nm, from ε∞ in a finite field, with that spectrum's dispersion.", "check_against_measurements": {"summary": "Against measurements on dense films and bulk glasses of oxides and oxynitrides, this method's mean error, and its root-mean-square error in a change, were: density 1% low and 5% (45 cases); Young's modulus 18% low and 21% (29 cases); index 1% high and 3% (34 cases); dielectric constant κ 3% low and 37% (76 cases); Tauc gap 13% low and 23% (31 cases, and 1 with no value). Over amorphous materials of all sorts, they were 1% high and 2% for 50 bond lengths, and 1% high and 13% for 53 coordination numbers. No formation energy or thermal conductivity was compared.", "properties": {"density": {"bar": "met", "least_change_taken_as_resolved": "12%"}, "Young's modulus": {"bar": "missed, with an error in a change of 21% (23% among films), against a bar of 11% and 64% for predicting no change", "least_change_taken_as_resolved": "26%"}, "refractive index": {"bar": "missed, with an error in a change of 4.1% among films, against a bar of 3.5% and 19% for predicting no change", "least_change_taken_as_resolved": "7%"}, "dielectric constant κ": {"bar": "missed, with an error in a change of 37% (45% among films), against a bar of 15% and 90% for predicting no change", "least_change_taken_as_resolved": "57%"}, "Tauc gap": {"bar": "missed, with an error in a change of 23%, against a bar of 9% and 39% for predicting no change", "least_change_taken_as_resolved": "26%"}, "mean bond length": {"bar": "missed, with an error in a change of 2.7% among films, against a bar of 2% and 22% for predicting no change", "least_change_taken_as_resolved": "4%"}, "mean coordination number": {"bar": "missed, with an error in a change of 13% (15% among films), against a bar of 10% and 69% for predicting no change", "least_change_taken_as_resolved": "17%"}}}, "atoms_in_the_cell": {"Al": 2, "O": 67, "Si": 27, "Ti": 5}, "density_g_per_cm3": 2.541, "youngs_modulus_gpa": 79.349, "mean_coordination": 4.088, "mean_bond_length_angstrom": 1.663, "formation_energy_ev_per_atom": -3.024, "static_dielectric_constant": 5.612, "refractive_index": 1.599, "tauc_gap_ev": 4.984, "bulk_modulus_gpa": 43.386, "shear_modulus_gpa": 33.195, "electronic_dielectric_constant": 2.506, "hse06_gap_between_levels_at_gamma_ev": 4.149, "failures": [], "structure_from_the_learned_potential": {"cubic_cell_side_angstrom": 11.176, "positions_angstrom": {"Al": [[6.534, 0.015, 3.414], [8.347, 5.557, 3.095]], "O": [[0.964, 7.8, 6.935], [5.819, 7.921, 7.855], [8.396, 7.592, 7.785], [9.344, 9.346, 1.841], [8.766, 2.001, 1.841], [6.457, 1.887, 3.089], [7.225, 8.665, 0.376], [3.424, 4.669, 10.569], [6.335, 9.381, 3.721], [8.187, 0.794, 6.468], [10.529, 3.374, 9.068], [4.378, 3.387, 6.52], [5.765, 0.155, 7.723], [4.774, 9.071, 0.973], [6.803, 2.708, 0.399], [1.872, 9.543, 2.382], [9.423, 7.635, 10.232], [10.656, 0.296, 5.554], [0.02, 1.069, 7.894], [3.405, 8.594, 7.277], [1.169, 2.424, 3.424], [3.723, 2.044, 4.249], [1.448, 7.219, 9.446], [6.821, 7.346, 5.564], [0.626, 8.979, 0.146], [2.273, 4.112, 1.684], [7.346, 4.3, 2.358], [10.604, 6.25, 8.198], [10.966, 9.53, 3.944], [5.927, 10.601, 10.274], [0.15, 2.76, 1.034], [1.493, 1.939, 9.81], [8.693, 8.352, 4.134], [8.69, 11.038, 3.942], [2.251, 4.139, 5.016], [7.314, 9.65, 6.524], [6.009, 0.489, 5.117], [4.143, 6.365, 6.183], [4.381, 6.778, 2.413], [2.154, 8.717, 4.84], [10.171, 1.113, 10.319], [11.127, 11.161, 1.59], [11.158, 4.753, 2.696], [8.872, 5.005, 4.61], [3.629, 0.402, 9.375], [9.431, 6.5, 1.972], [3.482, 2.163, 0.281], [5.176, 6.644, 11.121], [1.676, 1.703, 5.912], [0.428, 6.402, 0.584], [4.13, 6.29, 8.728], [2.77, 7.536, 0.473], [0.676, 7.263, 3.08], [4.833, 4.12, 1.492], [6.558, 10.938, 1.654], [9.073, 3.944, 6.996], [1.855, 5.338, 7.54], [6.986, 3.28, 5.56], [1.562, 10.397, 6.787], [9.325, 2.429, 4.791], [5.938, 4.544, 9.775], [2.196, 11.093, 0.258], [6.978, 6.723, 3.095], [5.554, 1.998, 9.471], [7.95, 2.887, 9.203], [8.596, 5.317, 9.254], [5.061, 4.48, 4.172]], "Si": [[3.488, 3.718, 0.706], [1.153, 8.738, 3.586], [4.284, 7.539, 0.987], [6.759, 11.166, 6.472], [0.724, 0.574, 6.54], [4.692, 5.536, 10.033], [2.248, 2.539, 4.646], [5.244, 0.452, 9.217], [9.214, 0.885, 5.219], [9.059, 3.891, 8.598], [7.079, 8.042, 4.121], [11.093, 6.241, 2.102], [0.976, 6.598, 8.021], [2.037, 8.897, 6.456], [8.538, 3.705, 5.49], [6.579, 3.075, 10.032], [1.162, 10.209, 1.085], [1.32, 7.535, 10.999], [7.129, 8.12, 6.954], [2.7, 1.12, 10.493], [7.282, 2.678, 1.937], [9.445, 9.605, 3.461], [0.907, 3.49, 2.249], [11.148, 1.893, 9.264], [6.102, 9.898, 0.554], [9.236, 6.748, 8.865], [4.379, 7.307, 7.483]], "Ti": [[10.194, 1.388, 0.925], [8.815, 8.037, 0.716], [5.46, 5.31, 2.705], [3.217, 4.793, 6.386], [5.3, 2.796, 5.008]]}}, "structure_relaxed_by_dft": {"cubic_cell_side_angstrom": 11.154, "positions_angstrom": {"Al": [[6.521, 0.03, 3.404], [8.312, 5.567, 3.077]], "O": [[0.977, 7.755, 6.906], [5.822, 7.91, 7.841], [8.397, 7.577, 7.749], [9.321, 9.342, 1.828], [8.745, 2.01, 1.867], [6.421, 1.896, 3.082], [7.211, 8.636, 0.362], [3.421, 4.643, 10.556], [6.3, 9.383, 3.72], [8.192, 0.809, 6.452], [10.503, 3.376, 9.071], [4.364, 3.346, 6.507], [5.777, 0.16, 7.712], [4.774, 9.054, 0.994], [6.801, 2.705, 0.391], [1.881, 9.524, 2.378], [9.427, 7.61, 10.206], [10.653, 0.327, 5.512], [0.012, 1.083, 7.869], [3.403, 8.582, 7.272], [1.151, 2.402, 3.421], [3.722, 2.045, 4.205], [1.44, 7.207, 9.421], [6.799, 7.333, 5.54], [0.596, 8.946, 0.164], [2.263, 4.085, 1.692], [7.321, 4.306, 2.35], [10.587, 6.209, 8.17], [10.945, 9.503, 3.944], [5.909, 10.587, 10.26], [0.139, 2.739, 1.02], [1.491, 1.943, 9.786], [8.661, 8.344, 4.113], [8.667, 11.026, 3.932], [2.252, 4.14, 4.989], [7.315, 9.638, 6.496], [6.007, 0.513, 5.111], [4.156, 6.339, 6.192], [4.333, 6.765, 2.447], [2.169, 8.695, 4.83], [10.149, 1.094, 10.301], [11.104, 11.143, 1.61], [11.123, 4.732, 2.697], [8.829, 5.031, 4.601], [3.614, 0.396, 9.335], [9.41, 6.499, 1.969], [3.474, 2.134, 0.292], [5.171, 6.61, 0.001], [1.705, 1.701, 5.91], [0.435, 6.36, 0.581], [4.125, 6.31, 8.75], [2.766, 7.526, 0.467], [0.68, 7.244, 3.073], [4.825, 4.086, 1.504], [6.584, 10.921, 1.649], [9.074, 3.936, 6.974], [1.877, 5.301, 7.541], [6.968, 3.283, 5.554], [1.539, 10.368, 6.778], [9.298, 2.449, 4.754], [5.934, 4.546, 9.755], [2.178, 11.049, 0.234], [6.945, 6.727, 3.063], [5.522, 2.005, 9.451], [7.923, 2.873, 9.155], [8.566, 5.308, 9.231], [5.047, 4.473, 4.182]], "Si": [[3.48, 3.69, 0.716], [1.162, 8.719, 3.581], [4.265, 7.527, 1.016], [6.766, 0.003, 6.46], [0.729, 0.583, 6.524], [4.684, 5.527, 10.038], [2.248, 2.535, 4.629], [5.229, 0.455, 9.195], [9.205, 0.906, 5.19], [9.039, 3.884, 8.575], [7.045, 8.037, 4.097], [11.07, 6.221, 2.099], [0.983, 6.56, 8.002], [2.036, 8.875, 6.444], [8.52, 3.719, 5.472], [6.564, 3.071, 10.003], [1.151, 10.185, 1.088], [1.311, 7.51, 10.976], [7.124, 8.106, 6.927], [2.689, 1.107, 10.464], [7.259, 2.685, 1.935], [9.428, 9.594, 3.448], [0.889, 3.468, 2.244], [11.12, 1.89, 9.252], [6.1, 9.879, 0.557], [9.226, 6.73, 8.837], [4.377, 7.296, 7.485]], "Ti": [[10.152, 1.373, 0.929], [8.807, 8.026, 0.707], [5.427, 5.3, 2.709], [3.224, 4.768, 6.369], [5.294, 2.766, 4.996]]}}, "run_times": ["melt and quench on the learned potential PET-MAD-S 1.6 (with VASP's single points, to correct its pressure), 6 runs (98 to 103 atoms): 6,435 to 7,390 s each on 4 vCPUs (AMD EPYC).", "r²SCAN+rVV10 relaxation in VASP, 6 runs (98 to 103 atoms): 296 to 971 s each on 16 vCPUs (AMD EPYC, Intel Xeon).", "r²SCAN response to a field in VASP, 4 runs (98 to 103 atoms): 1,462 to 1,875 s each on 16 vCPUs (AMD EPYC, Intel Xeon).", "r²SCAN+rVV10 force constants in VASP, 4 runs (98 to 103 atoms): 387 to 2,026 s each on 16 vCPUs (AMD EPYC, Intel Xeon).", "r²SCAN+rVV10 elastic constants in VASP, 6 runs (98 to 103 atoms): 713 to 1,137 s each on 16 vCPUs (AMD EPYC, Intel Xeon).", "HSE06 levels in VASP, 4 runs (98 to 103 atoms): 127 to 187 s each on 16 vCPUs (AMD EPYC).", "r²SCAN optical spectrum in VASP, 4 runs (98 to 103 atoms): 452 to 799 s each on 16 vCPUs (AMD EPYC).", "r²SCAN response to a field in VASP (again, by damped steps, as the Born charges had missed their sum rule), 2 runs (98 atoms): 1,593 to 2,273 s each on 16 vCPUs (AMD EPYC, Intel Xeon)."]}